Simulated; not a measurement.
{"formula": "C11H21NO7", "space_group": "P2_1", "property": "effective masses", "method": {"name": "r²SCAN+rVV10 without spin–orbit coupling or phonons, as the bare bands' conductivity masses, averaged over each edge's carriers at 300 K", "program": "The DFT code and BoltzTraP2 26.3.1"}, "notes": ["A carrier's mass is the harmonic mean over directions.", "The distance to the next band is the least at one k-point, among the states within 0.1 eV of the edge.", "A density-of-states mass gives the effective density of states at 300 K, and can lie under the conductivity mass where a band isn't parabolic.", "Values are capped at 50 mₑ. A heavier mass is only rough, and the interpolation's noise can make it far too light.", "Coordinates of k are in the reciprocal axes of the conventional cell.", "The remaining notes are on the crystal's structure and ground state.", "In a crystal of molecules, the gap in r²SCAN+rVV10 was typically 35 to 45% narrower than by G₀W₀ in our tests."], "caution": "Some of these results are doubtful; see the notes after them.", "values": {"electron_mass_mₑ": 13, "electron_masses_by_direction_mₑ": {"along b": 5.2, "along a": 21, "normal to the ab plane": "over 50"}, "electron_density_of_states_mass_mₑ": 9.9, "effective_density_of_conduction_states_at_300_K_per_cm3": 7.8e+20, "conduction_bottom_at": "near k = (0.36, 0, 0)", "distance_to_the_next_conduction_band_eV": 0.0, "hole_mass_mₑ": 20, "hole_masses_by_direction_mₑ": {"along a": 13, "along b": 14, "normal to the ab plane": "over 50"}, "hole_density_of_states_mass_mₑ": 12, "effective_density_of_valence_states_at_300_K_per_cm3": 1.1e+21, "valence_top_at": "near k = (0.5, 0.4, −0.17)", "distance_to_the_next_valence_band_eV": 0.0}, "structure": {"cell": {"a": 4.951, "b": 7.866, "c": 16.761, "beta": 95.74}, "sites": [["C", "2a", 0.0224, 0, 0.1908], ["C", "2a", 0.0199, 0.1829, 0.1619], ["C", "2a", 0.0638, 0.4549, 0.557], ["C", "2a", 0.0884, 0.3352, 0.6985], ["C", "2a", 0.1074, 0.1972, 0.8349], ["C", "2a", 0.1202, 0.3754, 0.87], ["C", "2a", 0.2003, 0.4809, 0.4822], ["C", "2a", 0.2245, 0.3544, 0.6222], ["C", "2a", 0.2279, 0.1996, 0.7542], ["C", "2a", 0.3577, 0.7916, 0.6453], ["C", "2a", 0.4206, 0.9522, 0.6915], ["H", "2a", 0.1065, 0.6572, 0.1751], ["H", "2a", 0.0154, 0.9867, 0.704], ["H", "2a", 0.0923, 0.4627, 0.9777], ["H", "2a", 0.1261, 0.7996, 0.3157], ["H", "2a", 0.0873, 0.5691, 0.4415], ["H", "2a", 0.1216, 0.262, 0.2094], ["H", "2a", 0.1363, 0.1914, 0.1097], ["H", "2a", 0.2375, 0.9617, 0.2027], ["H", "2a", 0.1941, 0.7177, 0.0291], ["H", "2a", 0.2116, 0.3579, 0.452], ["H", "2a", 0.1757, 0.7295, 0.6623], ["H", "2a", 0.2406, 0.9663, 0.8694], ["H", "2a", 0.2677, 0.23, 0.5968], ["H", "2a", 0.3109, 0.707, 0.9105], ["H", "2a", 0.3345, 0.4126, 0.882], ["H", "2a", 0.3289, 0.8235, 0.5815], ["H", "2a", 0.4093, 0.5238, 0.4965], ["H", "2a", 0.424, 0.4145, 0.6349], ["H", "2a", 0.4708, 0.6169, 0.0443], ["H", "2a", 0.4442, 0.2296, 0.7651], ["H", "2a", 0.4702, 0.2051, 0.3453], ["O", "2a", -0.0055, 0.3781, 0.9423], ["O", "2a", 0.1053, 0.4959, 0.7372], ["O", "2a", 0.1641, 0.008, 0.4361], ["O", "2a", 0.2477, 0.7485, 0.8563], ["O", "2a", 0.2515, 0.0845, 0.8896], ["O", "2a", 0.3055, 0.6289, 0.0068], ["O", "2a", 0.3453, 0.5087, 0.2965], ["N", "2a", 0.2067, 0.0343, 0.7165]], "relaxed_in": "r²SCAN+rVV10", "starting_structure": "a measured one from the Crystallography Open Database"}, "ground_state": {"method": "r²SCAN+rVV10", "program": "dft", "energy_above_hull_meV_per_atom": 152, "magnetic_order": "none"}, "notes_on_the_results": {"notes": ["Electrons, whose edge lies at a point near k = (0.36, 0, 0): 5.22 mₑ along b, 21.1 along a and over 4600 normal to the ab plane, with a harmonic mean of 12.5. Their density-of-states mass, with all bands and valleys, is 9.93 mₑ. At the edge's own wavevector, the next band lies 0.20 eV higher. Among the states within 0.1 eV of the edge, that vertical distance falls to zero.", "Holes, whose edge lies at a point near k = (0.5, 0.4, −0.17): 13.0 mₑ along a, 14.4 along b and 480 normal to the ab plane, with a harmonic mean of 20.2. Their density-of-states mass, with all bands and valleys, is 12.2 mₑ. At the edge's own wavevector, the next band lies 0.03 eV lower. Among the states within 0.1 eV of the edge, that vertical distance falls to zero.", "HSE06 puts the valence top at zone-boundary point k = (0, 0.5, 0.5), so the holes' masses may differ from these.", "The remaining notes are on the crystal's structure and ground state.", "Its volume ends 6% smaller than in the measured structure from which it began. The calculation leaves out thermal and zero-point expansion."], "on_the_method": {"known_error": "We have no test on crystals of molecules or on bands as narrow as its electrons' and holes', whose masses depend strongly on the functional, and whose real carriers often hop as small polarons."}}, "run_times": {"this_property": ["r²SCAN+rVV10 single point with band energies, 6 runs (80 atoms, 16 k-points): from 7 s (bands at 2 k-points) to 88 s (bands at 320 k-points) on 16 vCPUs, summing to 6.1 min.", "BoltzTraP2, band interpolation and Boltzmann transport (80 atoms, 8 bands, 341 irreducible k-points): 4 s on 4 vCPUs (AMD EPYC).", "Together these used 98 vCPU-minutes."]}}